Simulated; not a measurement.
{"reaction": "[Lu(OH)3]2 → 2 Lu(OH)3", "what": "Splitting the dimer of trihydroxolutetium, in the gas", "ligands": {"OH": "hydroxo"}, "about": "Each species is calculated as one uncharged molecule in vacuum, in its lowest form found, whatever its form in a real solid, liquid or vapour. Molecules are chosen to fill series, and some have never been made.", "series": ["Splitting the dimer of M(OH)3, in the gas", "Splitting the dimer of LuZ3, in the gas"], "method": {"program": "The DFT code, in Gaussian basis sets, with all electrons and scalar relativity (X2C).", "structures": "Shapes, conformers and spins were searched with the learned potential OrbMol-v2. The lowest few of each spin were then relaxed in PBE0-D3(BJ), which also gave the harmonic vibrations. That used x2c-TZVPPall on C and H, and the energies' basis on other atoms.", "energies": "Single points on those structures, each with a search for lower electronic states, in x2c-TZVPPall (quadruple zeta from K on) with added diffuse functions, and with no counterpoise correction. Open shells are unrestricted, and so is a singlet where that lowers it. Each species has the spin that is lowest in ωB97M-V, which is the main method. ωB97M(2) is a double hybrid.", "CCSD(T)": "On restricted Hartree–Fock orbitals, in x2c-TZVPPall, plus MP2's change on going to x2c-QZVPPall with added diffuse functions. Hf to Hg instead have cc-pwCVTZ-PP and cc-pwCVQZ-PP, with core potentials. The valence is correlated, with any shells just under it, and the rest is frozen. It isn't extrapolated to a complete basis.", "thermal_terms": "An ideal gas at 1 bar, of rigid rotors with PBE0-D3(BJ)'s unscaled harmonic vibrations. The entropy of modes under about 100 cm⁻¹ is damped by Grimme's formula. Only one conformer counts, so entropies and free energies of floppy molecules are rough. All the methods share these terms, and the spin–orbit shift.", "charges_and_bond_orders": "Intrinsic charges and spin populations come from the DFT code's own form of intrinsic atomic orbitals, and bond orders are Wiberg–Mayer indices in similar orbitals.", "spin_orbit_coupling": "Its shift is that of self-consistent two-component PBE0, in a triple-zeta basis with spin–orbit core potentials on heavy atoms. A light degenerate radical has its first-order lowering instead, and a free F, Cl or Br atom has its hydride's shift plus that lowering (an atom's from the DFT code's built-in PBE atom)."}, "check_against_measurements": "This reaction counts as unchecked, as the check had too few cases like it. On 20 measured enthalpies of splitting dimers (halides of Li, Na, K, Al, Ga, In, Sn and Fe, and Al2Me6), ωB97M-V is off by a mean of 5 kJ/mol (3.1%), and passes the marks that were set beforehand.", "check_of_the_search": "Of 139 random reactions that were searched again, with 2.5 times the effort and other random starts, 0 of 263 species and 2 of 32 saddles came out over 4 kJ/mol lower. The largest fall in a barrier was 41 kJ/mol (13%). The reaction enthalpies moved by a mean of 0.1 kJ/mol (0.04%). That leaves out 1 whose repeat hadn't ended.", "products_less_reactants": {"enthalpy_at_298_K_kJ_per_mol": {"ωB97M-V": 290.3, "PBE0-D3(BJ)": 285.2, "r²SCAN-D4": 296.2, "ωB97M(2)": 296.7, "CCSD(T)": 298.0}, "agreement": "The 5 values agree on its sign. They span 13 kJ/mol, or 4% of ωB97M-V's.", "its_parts_kJ_per_mol": {"ωB97M-V electronic energy": 297.2, "spin–orbit shift": -0.5, "PBE0-D3(BJ) zero-point energy": -7.0, "heating to 298 K": 0.7}, "PBE0-D3(BJ)_entropy_at_298_K_J_per_mol_K": 176, "ωB97M-V_Gibbs_energy_at_1_bar_kJ_per_mol": {"298 K": 238, "500 K": 200, "700 K": 163}, "D3(BJ)_dispersion's_part_of_PBE0's_value_kJ_per_mol": 10.5}, "ceilings_on_the_rate": {"method": "A rough ceiling, as no path was searched: the equilibrium constant, times the rate at which the two products would rejoin if every collision of hard spheres 5 Å across did so, and at most kT/h. A barrier to rejoining, a change of spin or the need to line up makes the real rate lower, perhaps by powers of ten. It's the forward rate alone, in the high-pressure limit, so a small molecule at a reactor's pressure can be far slower, and a surface far faster. The rates aren't checked against measurements, and an error of 10 kJ/mol changes one 8-fold at 300 °C. The methods share their entropies, whose error can be tenfold too, and isn't in the spread.", "200 °C": {"log10_of_the_rate_per_s": {"ωB97M-V": -13.4, "PBE0-D3(BJ)": -12.8, "r²SCAN-D4": -14.0, "ωB97M(2)": -14.1, "CCSD(T)": -14.2}, "spread_across_methods_in_powers_of_ten": 1.4, "in_ωB97M-V": {"set_by": "the products' parting", "ΔH_kJ_per_mol": 288, "log10_of_the_prefactor_of_exp(−ΔH/RT)_per_s": 18.4}}, "300 °C": {"log10_of_the_rate_per_s": {"ωB97M-V": -7.8, "PBE0-D3(BJ)": -7.3, "r²SCAN-D4": -8.3, "ωB97M(2)": -8.4, "CCSD(T)": -8.5}, "spread_across_methods_in_powers_of_ten": 1.2, "in_ωB97M-V": {"set_by": "the products' parting", "ΔH_kJ_per_mol": 287, "log10_of_the_prefactor_of_exp(−ΔH/RT)_per_s": 18.3}}, "400 °C": {"log10_of_the_rate_per_s": {"ωB97M-V": -3.9, "PBE0-D3(BJ)": -3.5, "r²SCAN-D4": -4.3, "ωB97M(2)": -4.4, "CCSD(T)": -4.5}, "spread_across_methods_in_powers_of_ten": 1.0, "in_ωB97M-V": {"set_by": "the products' parting", "ΔH_kJ_per_mol": 285, "log10_of_the_prefactor_of_exp(−ΔH/RT)_per_s": 18.3}}}, "species": [{"species": "[Lu(OH)3]2", "name": "trihydroxolutetium dimer", "formula": "H6Lu2O6", "spin": "singlet", "starts_relaxed": {"by the learned potential": 88, "by DFT, until clearly higher": 2}, "in_PBE0-D3(BJ)": {"bonds_to_the_centre": [{"ligand": "OH", "count": 2, "binds": "bridging", "distances_Å": {"Lu–O": [2.191, 2.191]}, "sum_of_those_bonds'_orders": 1.02, "ligand's_intrinsic_charge_e": -0.43}, {"ligand": "OH", "count": 4, "distances_Å": {"Lu–O": 1.986}, "bond_order": 0.97, "relaxed_force_constant_N_per_m": 308, "ligand's_intrinsic_charge_e": -0.45}], "angles_degrees": {"O–Lu–O": [77, 113, 115, 118]}, "distance_between_the_centres_Å": 3.432, "bond_order_between_the_centres": 0.02, "centre's_charge_e": {"intrinsic": 1.34, "Bader": 2.24}, "dipole_moment_D": 0.0, "highest_filled_level_eV": -7.93, "orbital_gap_eV": 6.92, "zero_point_energy_kJ_per_mol": 198.8, "entropy_at_298_K_J_per_mol_K": 534, "strongest_harmonic_infrared_bands_[cm⁻¹,km/mol]": [[268, 643], [329, 449], [431, 271], [602, 352], [4037, 464]], "atoms_Å": "Lu 0.000 0.000 0.000; O 1.691 1.360 0.302; H 1.710 2.167 0.813; O -0.759 -0.678 1.705; H -1.282 -0.990 2.433; O -1.276 0.546 -1.420; H -2.011 0.779 -1.974; Lu 3.391 0.221 -0.482; O 1.700 -1.142 -0.778; H 1.681 -1.953 -1.283; O 4.673 -0.335 0.929; H 5.414 -0.571 1.473; O 4.143 0.913 -2.184; H 4.659 1.234 -2.913"}}, {"species": "Lu(OH)3", "name": "trihydroxolutetium", "formula": "H3LuO3", "spin": "singlet", "starts_relaxed": {"by the learned potential": 32, "by DFT, until clearly higher": 3}, "in_PBE0-D3(BJ)": {"bonds_to_the_centre": [{"ligand": "OH", "count": 3, "distances_Å": {"Lu–O": 1.988}, "bond_order": 0.94, "relaxed_force_constant_N_per_m": 328, "ligand's_intrinsic_charge_e": -0.47}], "angles_degrees": {"O–Lu–O": [120]}, "centre's_charge_e": {"intrinsic": 1.42, "Bader": 2.26}, "dipole_moment_D": 0.01, "highest_filled_level_eV": -7.91, "orbital_gap_eV": 6.4, "zero_point_energy_kJ_per_mol": 95.9, "entropy_at_298_K_J_per_mol_K": 355, "strongest_harmonic_infrared_bands_[cm⁻¹,km/mol]": [[145, 16], [232, 446], [396, 394], [603, 397], [4036, 342]], "atoms_Å": "Lu 0.000 0.000 0.000; O -1.141 -1.076 -1.222; H -1.685 -1.589 -1.807; O -0.742 1.618 0.887; H -1.099 2.387 1.314; O 1.884 -0.539 0.336; H 2.784 -0.796 0.493"}}], "notes_on_the_results": {"remarks": ["The dimer is bridged by 2 OH."]}, "run_times": ["search over shapes, conformers and spins, with the learned potential OrbMol-v2, 2 runs (7 to 14 atoms): 38 to 235 s each on 4 vCPUs (AMD EPYC).", "PBE0-D3(BJ) relaxations and vibrations, in the DFT code (14 atoms): 1,247 s on 8 vCPUs (AMD EPYC).", "single points in four functionals, with PBE0's charges and bond orders, in the DFT code (14 atoms): 203 s on 8 vCPUs (AMD EPYC).", "PBE0-D3(BJ) relaxations and vibrations, in the DFT code (7 atoms): 350 s on 4 vCPUs (AMD EPYC).", "single points in four functionals, with PBE0's charges and bond orders, in the DFT code (7 atoms): 84 s on 4 vCPUs (AMD EPYC).", "PBE0 single points without and with spin–orbit coupling, in the DFT code (14 atoms): 58 s on 8 vCPUs (AMD EPYC).", "CCSD(T) in a triple-zeta basis, and MP2 in a quadruple-zeta one, in the DFT code (14 atoms): 27 s on one H200.", "PBE0 single points without and with spin–orbit coupling, in the DFT code (7 atoms): 14 s on 4 vCPUs (AMD EPYC).", "CCSD(T) in a triple-zeta basis, and MP2 in a quadruple-zeta one, in the DFT code (7 atoms): 39 s on 8 vCPUs (AMD EPYC)."]}